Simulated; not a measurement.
{"material": "amorphous In₄₂Zn₃₃Sn₂₅ oxide", "family": "amorphous oxide semiconductors", "design": {"base": "In", "second": "Zn", "second_percent": 33, "third": "Sn", "third_percent": 25, "fourth": null, "fourth_percent": 0}, "nominal_atomic_percent": {"In": 17.07, "O": 59.35, "Sn": 10.16, "Zn": 13.41}, "method": "One cell of this glass, which learned potentials quenched from the melt and DFT then relaxed. One cell's values scatter about the glass's. Springs kept the hot anions from pairing. So fast a quench leaves more disorder than a real glass has, and the composition may really crystallise or unmix. VASP then calculated the cells in r²SCAN+rVV10 at one k-point, without spin. A cell counts as relaxed if no force is over 0.15 eV/Å. A learned potential proposes how the ions follow a strain or a field, and directions in which it slides are pinned. That can leave one cell's modulus a fifth too high. The moduli are Voigt's averages, an upper bound. Neighbours are counted within 1.32 times the cation's usual distance to its three nearest anions, and their means are over the cations. The mean bond length averages each kind of bond's median. The formation energy is from the elements' crystals and molecules, whose runs had their own cutoff and k-meshes, with no correction. The electrons' responses are plain r²SCAN's. The spectrum is of independent electrons on a finer mesh, with the empty bands raised by HSE06's shift. Tauc's line is fitted where α is 30,000 to 200,000 per cm, and no gap is given where it ends well below the cells' lowest transitions. The index is at 633 nm, from ε∞ in a finite field, with that spectrum's dispersion.", "check_against_measurements": {"summary": "Against measurements on dense films and bulk glasses of oxides and oxynitrides, this method's mean error, and its root-mean-square error in a change, were: density 1% low and 5% (45 cases); Young's modulus 18% low and 21% (29 cases); index 1% high and 3% (34 cases); dielectric constant κ 3% low and 37% (76 cases); Tauc gap 13% low and 23% (31 cases, and 1 with no value). Over amorphous materials of all sorts, they were 1% high and 2% for 50 bond lengths, and 1% high and 13% for 53 coordination numbers. No formation energy or thermal conductivity was compared.", "properties": {"density": {"bar": "met", "least_change_taken_as_resolved": "12%"}, "Young's modulus": {"bar": "missed, with an error in a change of 21% (23% among films), against a bar of 11% and 64% for predicting no change", "least_change_taken_as_resolved": "26%"}, "refractive index": {"bar": "missed, with an error in a change of 4.1% among films, against a bar of 3.5% and 19% for predicting no change", "least_change_taken_as_resolved": "7%"}, "dielectric constant κ": {"bar": "missed, with an error in a change of 37% (45% among films), against a bar of 15% and 90% for predicting no change", "least_change_taken_as_resolved": "57%"}, "mean bond length": {"bar": "missed, with an error in a change of 2.7% among films, against a bar of 2% and 22% for predicting no change", "least_change_taken_as_resolved": "4%"}, "mean coordination number": {"bar": "missed, with an error in a change of 13% (15% among films), against a bar of 10% and 69% for predicting no change", "least_change_taken_as_resolved": "17%"}}}, "atoms_in_the_cell": {"In": 16, "O": 57, "Sn": 10, "Zn": 13}, "density_g_per_cm3": 6.368, "youngs_modulus_gpa": 99.099, "mean_coordination": 5.179, "mean_bond_length_angstrom": 2.081, "formation_energy_ev_per_atom": -1.695, "bulk_modulus_gpa": 110.849, "shear_modulus_gpa": 36.676, "failures": [], "structure_from_the_learned_potential": {"cubic_cell_side_angstrom": 10.794, "positions_angstrom": {"In": [[2.292, 6.57, 10.134], [1.849, 8.956, 1.947], [1.29, 0.725, 7.62], [2.021, 1.351, 4.358], [5.137, 8.225, 1.418], [4.04, 0.978, 1.597], [7.786, 5.82, 1.973], [8.029, 2.553, 2.01], [10.508, 6.474, 7.583], [7.23, 7.523, 9.402], [6.267, 9.431, 6.785], [2.969, 6.153, 2.622], [0.911, 5.207, 4.903], [0.159, 3.487, 9.803], [0.314, 0.758, 1.416], [9.236, 9.776, 6.914]], "O": [[6.753, 5.015, 6.265], [1.459, 7.023, 1.311], [1.306, 2.487, 0.536], [9.089, 4.164, 3.028], [0.244, 1.839, 3.284], [10.097, 4.489, 0.605], [6.704, 3.353, 3.684], [2.509, 10.191, 5.175], [9.066, 2.899, 5.659], [9.55, 4.924, 8.47], [2.017, 9.886, 8.6], [7.49, 8.804, 2.168], [3.714, 8.18, 2.959], [5.668, 10.137, 4.911], [4.247, 5.241, 4.039], [3.995, 0.488, 10.331], [0.115, 9.545, 0.608], [7.275, 4.067, 0.801], [1.545, 5.63, 6.868], [10.268, 10.732, 8.673], [8.491, 6.917, 0.141], [8.283, 9.603, 10.373], [0.563, 2.696, 7.842], [8.223, 0.959, 3.404], [6.087, 2.444, 7.47], [5.834, 6.32, 1.478], [7.75, 8.117, 7.526], [7.734, 0.134, 7.639], [6.586, 5.485, 9.293], [4.859, 10.373, 7.97], [9.523, 7.101, 2.547], [7.338, 6.213, 4.042], [9.187, 1.256, 0.737], [0.437, 7.293, 9.368], [2.228, 0.225, 2.213], [4.483, 3.035, 1.533], [3.547, 7.452, 8.695], [9.711, 5.803, 5.453], [4.782, 7.741, 5.983], [1.294, 4.836, 2.927], [6.632, 1.162, 10.108], [0.048, 0.186, 5.826], [1.985, 4.501, 9.33], [8.317, 9.209, 4.976], [4.69, 3.446, 9.591], [8.977, 2.65, 9.235], [10.676, 8.322, 6.578], [5.688, 8.724, 10.188], [4.032, 4.859, 7.066], [1.885, 3.255, 5.425], [0.185, 9.453, 3.22], [3.235, 8.647, 0.35], [1.725, 7.22, 4.538], [3.986, 1.678, 3.799], [3.47, 5.39, 0.675], [3.118, 1.887, 7.796], [5.609, 10.438, 2.007]], "Sn": [[9.198, 8.563, 1.116], [0.892, 9.016, 4.999], [4.974, 1.503, 8.829], [4.769, 3.436, 3.491], [5.756, 4.321, 7.887], [8.526, 0.73, 9.503], [3.796, 9.368, 9.358], [7.107, 10.156, 3.586], [2.353, 3.739, 7.395], [8.12, 4.448, 4.849]], "Zn": [[6.52, 10.317, 0.26], [0.156, 3.466, 2.173], [4.038, 9.056, 4.693], [3.009, 3.546, 0.049], [8.352, 4.567, 10.019], [9.686, 1.365, 4.664], [9.389, 3.204, 7.442], [10.778, 5.932, 1.655], [0.439, 9.178, 9.451], [3.349, 6.737, 6.926], [5.415, 4.74, 0.284], [8.884, 7.421, 4.466], [5.671, 6.263, 5.119]]}}, "structure_relaxed_by_dft": {"cubic_cell_side_angstrom": 10.767, "positions_angstrom": {"In": [[2.246, 6.522, 10.093], [1.856, 8.919, 1.955], [1.296, 0.725, 7.589], [2.023, 1.35, 4.36], [5.128, 8.209, 1.422], [4.024, 0.971, 1.592], [7.759, 5.813, 1.976], [8.01, 2.555, 1.968], [10.442, 6.47, 7.545], [7.237, 7.526, 9.384], [6.245, 9.377, 6.776], [2.983, 6.118, 2.588], [0.912, 5.213, 4.88], [0.155, 3.42, 9.784], [0.317, 0.729, 1.444], [9.21, 9.769, 6.886]], "O": [[6.726, 5.0, 6.249], [1.456, 7.002, 1.294], [1.329, 2.428, 0.525], [9.068, 4.163, 3.017], [0.251, 1.84, 3.28], [10.101, 4.457, 0.605], [6.691, 3.353, 3.656], [2.498, 10.163, 5.186], [9.0, 2.879, 5.643], [9.505, 4.915, 8.434], [2.018, 9.864, 8.573], [7.481, 8.773, 2.161], [3.713, 8.135, 2.969], [5.665, 10.088, 4.904], [4.217, 5.218, 4.048], [3.986, 0.491, 10.304], [0.134, 9.513, 0.596], [7.253, 4.073, 0.784], [1.533, 5.638, 6.848], [10.245, 10.711, 8.636], [8.484, 6.882, 0.149], [8.271, 9.568, 10.351], [0.55, 2.687, 7.801], [8.198, 0.966, 3.364], [6.11, 2.44, 7.46], [5.81, 6.308, 1.492], [7.772, 8.084, 7.497], [7.688, 0.12, 7.633], [6.549, 5.507, 9.272], [4.854, 10.339, 7.956], [9.511, 7.086, 2.563], [7.303, 6.213, 4.036], [9.187, 1.252, 0.725], [0.403, 7.269, 9.333], [2.235, 0.212, 2.251], [4.468, 3.027, 1.542], [3.505, 7.431, 8.688], [9.684, 5.786, 5.441], [4.768, 7.725, 6.0], [1.316, 4.815, 2.916], [6.622, 1.169, 10.102], [0.047, 0.204, 5.797], [1.956, 4.472, 9.303], [8.327, 9.202, 4.95], [4.686, 3.438, 9.565], [8.943, 2.643, 9.21], [10.653, 8.316, 6.562], [5.681, 8.701, 10.16], [4.018, 4.847, 7.055], [1.876, 3.258, 5.4], [0.162, 9.46, 3.187], [3.244, 8.653, 0.377], [1.687, 7.223, 4.497], [3.995, 1.658, 3.825], [3.463, 5.371, 0.647], [3.122, 1.889, 7.765], [5.597, 10.413, 2.017]], "Sn": [[9.198, 8.535, 1.122], [0.867, 9.012, 4.973], [4.976, 1.496, 8.8], [4.755, 3.418, 3.497], [5.745, 4.316, 7.875], [8.507, 0.723, 9.476], [3.786, 9.342, 9.344], [7.096, 10.133, 3.574], [2.336, 3.736, 7.369], [8.088, 4.442, 4.833]], "Zn": [[6.51, 10.292, 0.269], [0.178, 3.444, 2.164], [4.023, 9.035, 4.689], [3.005, 3.514, 0.039], [8.342, 4.594, 9.994], [9.648, 1.375, 4.639], [9.343, 3.21, 7.415], [10.752, 5.907, 1.668], [0.434, 9.154, 9.411], [3.316, 6.726, 6.915], [5.398, 4.751, 0.269], [8.857, 7.4, 4.466], [5.632, 6.246, 5.107]]}}, "run_times": ["melt and quench on the learned potential PET-MAD-S 1.6 (with VASP's single points, to correct its pressure), 6 runs (96 to 103 atoms): 3,106 to 6,043 s each on 16 vCPUs (AMD EPYC).", "r²SCAN+rVV10 relaxation in VASP, 6 runs (96 to 103 atoms): 706 to 2,049 s each on 16 vCPUs (AMD EPYC, Intel Xeon).", "r²SCAN response to a field in VASP, 4 runs (96 to 103 atoms): 1,372 to 4,399 s each on 16 vCPUs (AMD EPYC, Intel Xeon).", "r²SCAN+rVV10 force constants in VASP, 4 runs (96 to 103 atoms): 1,609 to 3,558 s each on 16 vCPUs (AMD EPYC, Intel Xeon).", "r²SCAN+rVV10 elastic constants in VASP, 6 runs (96 to 103 atoms): 2,366 to 4,374 s each on 16 vCPUs (AMD EPYC, Intel Xeon).", "HSE06 levels in VASP, 4 runs (96 to 103 atoms): 276 to 390 s each on 16 vCPUs (AMD EPYC).", "r²SCAN optical spectrum in VASP, 4 runs (96 to 103 atoms): 1,251 to 2,222 s each on 16 vCPUs (AMD EPYC)."]}